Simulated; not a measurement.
{"formula": "In2S3", "space_group": "P-3m1", "property": "electric field gradients and quadrupole couplings", "method": {"name": "r²SCAN+rVV10", "program": "dft", "known_error": "In our tests on 74 crystals, 83 quadrupole couplings of various elements lay typically 10% from the measured ones, and within 25% four times in five, though small ones can be far off."}, "notes": ["The gradients are for atoms at rest. Vzz is the tensor's principal value of largest size. A coupling is the size of eQVzz/h, for the isotope's tabulated quadrupole moment Q (Stone, IAEA, INDC(NDS)-0833, 2021). A site's number counts its element's sites in the structure's order.", "Spin–orbit coupling is left out, which can move the gradients at and beside In. In our tests it moved some heavy elements' by next to nothing, and Bi's in Bi₂Se₃ by over half."], "caution": "The crystal's structure or ground state is in some doubt; see the notes after the results.", "values": {"sites": {"In": {"Vzz_1e21_V_per_m2": 9.3, "asymmetry": 0.0, "Vzz_axis": "along c", "isotope": "115In", "quadrupole_coupling_size_MHz": 174, "highest_NQR_line_MHz": 28.9}, "S1": {"Vzz_1e21_V_per_m2": -1.7, "asymmetry": 0.0, "isotope": "33S", "quadrupole_coupling_size_MHz": 2.86, "highest_NQR_line_MHz": 1.43}, "S2": {"Vzz_1e21_V_per_m2": -4.1, "asymmetry": 0.0, "isotope": "33S", "quadrupole_coupling_size_MHz": 6.87, "highest_NQR_line_MHz": 3.44}}}, "structure": {"cell": {"a": 3.801, "c": 9.056}, "sites": [["In", "2d", "1/3", "2/3", 0.1964], ["S", "1a", 0, 0, 0], ["S", "2d", "1/3", "2/3", 0.669]], "relaxed_in": "r²SCAN+rVV10", "starting_structure": "a calculated one from the Alexandria database"}, "ground_state": {"method": "r²SCAN+rVV10", "program": "dft", "energy_above_hull_meV_per_atom": 34, "magnetic_order": "none"}, "notes_on_the_results": {"notes": ["By Löwdin's projections, In's p orbital along the axis of Vzz holds 0.48 electrons, and the two across it 0.52 each on average. These counts move charge from anions to cations, so they compare only between sites with like neighbours, and to about 0.03 electron. In our tests an imbalance of under 0.2 electron followed the gradient poorly.", "The remaining notes are on the crystal's structure and ground state.", "The crystal lies 34 meV per atom above another structure of this formula, a measured one (COD 4000813) in space group I4_1/amd.", "At its size, the gap in r²SCAN+rVV10 is typically 20 to 40% too narrow, by our tests, and can be under half the real one."]}, "run_times": {"this_property": ["r²SCAN+rVV10 single point with electric field gradients (5 atoms, 400 k-points): 7 s on 4 vCPUs (AMD EPYC).", "r²SCAN+rVV10 single point (5 atoms, 400 k-points): 7 s on 4 vCPUs (AMD EPYC).", "Together these used 56 vCPU-seconds."]}}